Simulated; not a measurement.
{"property": "XPS core-level shifts at a defect", "host": "quartz-type GeO₂", "formula": "GeO2", "space_group": "P3_121", "defect": "F on a site of O next to Y on a site of Ge", "symbol": "F_O–Y_Ge(-2)", "charge": -2, "series": ["Core-level shifts of F in quartz-type GeO₂", "Core-level shifts of Y in quartz-type GeO₂", "Core-level shifts of the host's atoms around a guest on a site of O next to Y on a site of Ge in quartz-type GeO₂"], "method": "Every value is calculated by DFT, and not measured, in the plane-wave PAW program VASP 6.6.1. The cell has 126 sites, on a lattice from r²SCAN in our DFT code, with one mean-value k-point, a cutoff of 410 eV, a finer grid for the density than usual and the PAW files F, Ge_d_GW, O and Y_sv. The start is the lowest state of this charge in an earlier search of many sites, shapes and spins, in r²SCAN and HSE06. Its relaxation is in the meta-GGA r²SCAN, as a closed shell. That state's bonds, charges and core levels are used to choose at most three atoms, within 5.5 Å of the defect. On that structure, r²SCAN, the screened hybrid HSE06 and the GGA PBEsol give each one's binding energy as the difference of two total energies (ΔSCF), without and with a whole core hole. Its electron leaves the cell, the valence electrons relax, and the atoms and the other core electrons are held. The hole has no spin, and there is no spin–orbit coupling. Such an energy holds a constant of the PAW file, so only its shift is given, from a reference in the same supercell. Our own code aligns each cell with the perfect one by its far atoms' core levels, and takes out the potential of a charged defect's images, as Kumagai and Oba's point charges (Phys. Rev. B 89, 195205) in the crystal's calculated static permittivity. Bader charges are from critic2, with the smooth valence density summed in the whole density's basins, so they can differ from all-electron ones. The warm-ups start from neutral atoms' density, which in a charged cell draws a harmless warning from VASP's mixer (BRMIX).", "definitions": "A positive shift is to a higher binding energy. It's that between two peaks of one sample, with one Fermi level, in the limit of few defects. A defect that moves the Fermi level also moves all the peaks together, which isn't counted. A charged defect's own potential is counted, with no screening by free carriers or by a nearby defect of the other sign. The initial-state part is from the Kohn–Sham core level in the ground state, and the screening part is the rest, which is negative where the electrons screen the hole better than at the reference. The final state is the one that an SCF with a closed shell reached, and there are no satellites, widths or intensities. Few atoms lie beside a dilute defect, so a shift doesn't show that its peak could be seen. A small v is a vacancy.", "lab_check": "This method missed its lab check, whose mark was a mean miss of 25%. On 36 shifts of a host's atom with one or two known bonds changed, r²SCAN's mean miss was 0.63 eV, or 56% of the measured shifts' mean size (59% in HSE06 and 52% in PBEsol). Of the 34 that were measured at 0.3 eV or more, it gave 33 the right sign and 1 almost no shift, but it gave the smaller shift of Si–H in silicon the wrong sign. All are lines of O, C, Si, Ge or As, so no metal's line was checked, and none was measured at a lone defect in a bulk crystal. They are of the same bond at a surface, at an interface or in a film, where its strain, screening and charge differ. Our shift was too large in 13 of the 14 where our defect was charged (mostly O–H), and too small in 15 of the 22 where it was neutral. On 6 shifts between two forms of a guest, mostly in heavily doped or implanted samples, r²SCAN's mean miss was 2.55 eV (89%), with every sign right. Most of that miss is from two shifts in SiO₂ between forms of opposite charge, which it made about 2.5 times too large.", "known_error": "In our tests in r²SCAN, a cell about twice as large moved 35 shifts at 16 charged defects by a mean 0.02 eV (1.5% of their mean size) and at most 0.08, and 12 shifts at 6 neutral ones by a mean 0.04 eV (6%) and at most 0.15, at a deep defect in silicon. A cutoff of 600 eV with harder PAW files for the light elements moved 20 shifts by a mean 0.01 eV (0.7%). Like atoms' core levels in the perfect cells differ by up to 0.04 eV, and mostly by under 0.01, so a shift of under 0.1 eV means little. Searching 61 defects again, with three times the random moves, found a lower state at 7 of their 183 stable charges (4%).", "lines": [{"line": "F 1s", "atom": "F1", "which": "the defect's own F", "neighbours_in_r²SCAN": "1 Ge at 1.97 Å, 1 Y at 2.23 Å and 3 O at 2.44 to 2.51 Å", "Bader_charge_in_r²SCAN_e": -0.81, "against": "the line of F_O(+1) in the same crystal", "shift_eV": {"r²SCAN": -4.71, "HSE06": -4.82, "PBEsol": -4.53}, "agreement_between_methods": "The three methods agree on the sign. They span 0.29 eV, or 6% of their mean size.", "parts_in_r²SCAN_eV": {"initial_state": -4.7, "screening": -0.01}, "alignment_and_images_included_in_r²SCAN_eV": -1.56, "reference_sites_in_r²SCAN": [{"neighbours": "2 Ge at 1.88 to 1.92 Å", "Bader_charge_e": -0.74}]}, {"line": "Y 3d", "atom": "Y2", "which": "the defect's own Y", "neighbours_in_r²SCAN": "4 O at 2.11 to 3.01 Å and 1 F at 2.23 Å", "Bader_charge_in_r²SCAN_e": 2.21, "against": "the line of Y_Ge(-1) in the same crystal", "shift_eV": {"r²SCAN": -0.31, "HSE06": -0.35, "PBEsol": -0.31}, "agreement_between_methods": "The three methods agree on the sign. They span 0.04 eV, or 12% of their mean size.", "parts_in_r²SCAN_eV": {"initial_state": -0.12, "screening": -0.19}, "alignment_and_images_included_in_r²SCAN_eV": -0.5, "reference_sites_in_r²SCAN": [{"neighbours": "4 O at 2.11 to 2.12 Å", "Bader_charge_e": 2.23}]}, {"line": "O 1s", "atom": "O7", "which": "the O whose bonds the defect changes most, or one of several such, which is on or near a site of its own, 2.1 Å from the nearest part of the defect", "neighbours_in_r²SCAN": "1 Ge at 1.70 Å and 1 Y at 2.12 Å", "Bader_charge_in_r²SCAN_e": -1.29, "against": "the line of O in the perfect crystal", "shift_eV": {"r²SCAN": -2.76, "HSE06": -2.84, "PBEsol": -2.66}, "agreement_between_methods": "The three methods agree on the sign. They span 0.18 eV, or 7% of their mean size.", "parts_in_r²SCAN_eV": {"initial_state": -2.62, "screening": -0.14}, "alignment_and_images_included_in_r²SCAN_eV": -0.97, "reference_sites_in_r²SCAN": [{"neighbours": "2 Ge at 1.75 to 1.76 Å", "Bader_charge_e": -1.26}]}], "structure_in_r²SCAN": {"shape": "One F lies between the sites, with 1 Ge at 1.97 Å, 1 Y at 2.23 Å and 3 O at 2.44 to 2.51 Å. One Y lies 0.45 Å from a 4-fold site of Ge, with 4 O at 2.11 to 3.01 Å and 1 F at 2.23 Å. A 2-fold site of O is empty, 1.52 Å from the F and 1.39 Å from the Y. Those two atoms are 2.23 Å apart.", "largest_force_eV_per_Å": 0.03, "triplet_above_the_closed_shell_at_this_structure_and_k_point_eV": 2.78, "nearest_and_most_shifted_atoms": {"columns": "atom, x, y and z (Å from the defect's middle), Bader charge (e), and initial-state shift (eV; F 1s, Ge 2p, O 1s and Y 3d) from its own site in the perfect crystal, or for one of the defect's own atoms from its reference", "rows": ["F1 -1.133 0.263 0.214 -0.81 -4.70", "Y2 0.880 -0.688 0.170 +2.21 -0.12", "Ge3 0.544 1.483 -1.735 +1.36 -2.62", "Ge4 -2.019 0.990 1.816 +2.55 -1.12", "O5 -0.046 -2.516 0.675 -1.31 -2.43", "O6 2.292 -0.523 1.730 -1.29 -2.48", "O7 2.243 -1.245 -1.359 -1.29 -2.62", "O8 -0.351 0.838 2.455 -1.28 -1.02", "O9 -3.016 -0.480 1.657 -1.25 -1.24", "O10 -2.422 2.351 0.753 -1.25 -1.43", "O11 -2.768 -1.392 -1.215 -1.26 -0.98", "O12 -0.306 3.090 -1.358 -1.26 -1.78", "Ge13 -3.777 -0.947 0.153 +2.51 -0.94", "O14 -0.365 0.948 -3.271 -1.27 -1.91", "O15 2.737 2.020 0.675 -1.28 -1.02", "Ge16 -1.243 3.448 0.060 +2.48 -1.30", "O17 2.032 2.146 -2.600 -1.26 -1.86", "Ge18 2.910 -2.746 -1.781 +2.49 -1.50"]}, "references": {"F_O(+1)": "One F lies on a 2-fold site of O, with 2 Ge at 1.88 to 1.92 Å.", "Y_Ge(-1)": "One Y lies on a 4-fold site of Ge, with 4 O at 2.11 to 2.12 Å."}, "primitive_cell_Å": ["4.9873 0.0000 0.0000", "-2.4936 4.3191 0.0000", "0.0000 0.0000 5.6746"], "supercell_matrix": [[0, 1, -2], [2, -1, 0], [-3, -2, 0]], "nearest_image_Å": 12.4}, "run_times": ["r²SCAN relaxation in VASP, with core levels and a triplet's single point, 3 runs (126 atoms): 1,260 to 1,682 s each on 16 vCPUs (AMD EPYC, Intel Xeon).", "r²SCAN relaxation of the perfect cell in VASP, with core levels (126 atoms): 855 s on 16 vCPUs (AMD EPYC).", "r²SCAN single point in VASP, and its Bader charges in critic2, 4 runs (126 atoms): 316 to 512 s each on 16 vCPUs (AMD EPYC, Intel Xeon).", "r²SCAN single points without a core hole and with each, in VASP, from a semilocal warm-up, 4 runs (126 atoms): 389 to 1,289 s each on 16 vCPUs (AMD EPYC, Intel Xeon).", "HSE06 single point without a core hole, in VASP, from a semilocal warm-up, 4 runs (126 atoms): 1,200 to 1,866 s each on 16 vCPUs (AMD EPYC, Intel Xeon).", "HSE06 single point with a core hole, in VASP, from a semilocal warm-up, 6 runs (126 atoms): 1,155 to 1,854 s each on 16 vCPUs (AMD EPYC, Intel Xeon).", "PBEsol single points without a core hole and with each, in VASP, from a semilocal warm-up, 4 runs (126 atoms): 196 to 730 s each on 16 vCPUs (AMD EPYC).", "PBEsol single point without a core hole, in VASP, from a semilocal warm-up (126 atoms): 123 s on 16 vCPUs (AMD EPYC)."]}